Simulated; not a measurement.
{"formula": "ZrO2", "space_group": "P4_2/nmc", "property": "a dopant's or impurity's charge states, levels and formation energy", "of": {"defect": "Cl on O's site"}, "series": ["Guests on O's site in ZrO2 (P4_2/nmc)", "Cl on O's site in different crystals"], "results": {"r²SCAN": {"method": {"name": "r²SCAN supercell at one k-point, searched from several starting structures in PBEsol, corrected for its size, and set against HSE06's band edges, with the energies of the states that are stable or nearly so from a larger supercell of 144 atoms", "program": "VASP 6.6.1 for the supercells and the alignment of the band edges, and our DFT code for the host's permittivities, gap in HSE06 and competing phases, with our own scripts for the search, the relaxations and the size correction", "known_error": "As it's run here, 16 levels of single donors were 0.12 eV from measured ones on average, or 39% of their mean depth. It gave no value for 4 more, which may be the harder ones. The tests of the method as it's run here weren't blind: the calculation, and our rules for which values count, were refined after results on those cases had been seen, though nothing was fitted to them. With earlier builds and no larger supercell, a blind test missed our pass mark on 20 donors, whose depths were 0.15 eV from measured ones on average (75% of the mean depth). Formation energies were checked only for 8 interstitial 3d metals in Si, and were 0.43 eV (16%) from measured ones on average, and mostly too low.", "formation_energies": "They are VASP's, all lowered by 0.17 eV, which is our DFT code's difference from it on single points at a charge of +1, each with its own elements. That is because VASP's PAW files here are lighter."}, "values": {"host_band_gap_in_HSE06_eV": 5.71, "stable_charges": [1, -1], "further_charges_may_be_stable": true, "transition_levels": [{"charges": "+1/-1", "above_valence_band_eV": 5.14, "below_conduction_band_eV": 0.57}], "formation_energy_with_fermi_level_at_valence_band_top_eV": {"+1": -1.61, "-1": 8.67}, "formation_energy_with_fermi_level_in_mid_gap_eV": 1.24, "growth_for_these_energies": {"favours_the_defect": "most", "chemical_potentials_from_elements_at_0_K_eV": {"Cl": -2.7, "O": -5.34}, "in_equilibrium_with": ["solid ZrCl₂ from the Materials Project"]}}, "bader_charges": {"method": "Bader's partition of r²SCAN's density in our DFT code, on VASP's structures and spins, in units of e. They are usually much smaller than formal charges.", "by_the_cell's_charge": {"+1": {"guest": -0.69, "atom_that_it_replaces": -1.35, "nearest_neighbours": [{"element": "Zr", "count": 4, "mean_charge": 2.66, "in_the_perfect_crystal": 2.7}, {"element": "O", "count": 6, "mean_charge": -1.34, "in_the_perfect_crystal": -1.35}]}, "−1": {"guest": -0.7, "atom_that_it_replaces": -1.35, "nearest_neighbours": [{"element": "Zr", "count": 4, "mean_charge": 2.53, "in_the_perfect_crystal": 2.7}, {"element": "O", "count": 6, "mean_charge": -1.35, "in_the_perfect_crystal": -1.35}]}}}, "second_code": {"method": "Our DFT code repeated the stable states in r²SCAN as single points on VASP's structures and spins, with its own PAW files and its own energies of the elements. It then searched each for a lower electronic state, with the spin free and the atoms held. The structures, the band edges, any change in a larger supercell and any hydrogen-like estimate are taken from the first calculation, so those aren't checked.", "levels_above_valence_band": {"(+1/−1)": {"VASP_eV": 5.14, "dft_eV": 5.12, "difference_as_percent_of_the_gap": -0.4}}, "formation_energy_from_the_elements_in_mid_gap": {"VASP_eV": 4.05, "dft_eV": 3.88, "difference_as_percent": -4.2}, "search_by_charge": {"+1": "It found no state more than 0.05 eV lower.", "−1": "It found no state more than 0.05 eV lower."}}}, "HSE06": {"method": {"name": "HSE06 supercell at one k-point, with the atoms relaxed from where r²SCAN left them after a search in PBEsol, and corrected for its size, with r²SCAN's changes of energy in a larger supercell of 144 atoms", "program": "Our DFT code, after the semilocal runs in VASP 6.6.1, with our own scripts for the search, the relaxations and the size correction", "known_error": "As it's run here, 19 levels of single donors were 0.10 eV from measured ones on average, or 32% of their mean depth. It gave no value for 1 more, which may be the harder ones. The tests of the method as it's run here weren't blind: the calculation, and our rules for which values count, were refined after results on those cases had been seen, though nothing was fitted to them. With an earlier build of VASP, no larger supercell and the atoms held, a blind test missed our pass mark on 20 donors, whose depths were 0.13 eV from measured ones on average (59% of the mean depth)."}, "values": {"host_band_gap_eV": 5.71, "stable_charges": [1, -1], "transition_levels": [{"charges": "+1/-1", "above_valence_band_eV": 5.16, "below_conduction_band_eV": 0.55}]}}, "DD-RSH-CAM": {"method": {"name": "DD-RSH-CAM supercell at one k-point, with the atoms relaxed from where r²SCAN left them after a search in PBEsol, and corrected for its size, with r²SCAN's changes of energy in a larger supercell of 144 atoms", "program": "Our DFT code, after the semilocal runs in VASP 6.6.1, with our own scripts for the search, the relaxations and the size correction", "known_error": "As it's run here, 20 levels of single donors were 0.15 eV from measured ones on average, or 50% of their mean depth, and mostly too deep. The tests of the method as it's run here weren't blind: the calculation, and our rules for which values count, were refined after results on those cases had been seen, though nothing was fitted to them. With an earlier build of VASP, no larger supercell and the atoms held, a blind test missed our pass mark on 17 donors, whose depths were 0.19 eV from measured ones on average (79% of the mean depth)."}, "values": {"host_band_gap_eV": 6.64, "stable_charges": [1, -1], "transition_levels": [{"charges": "+1/-1", "above_valence_band_eV": 5.8, "below_conduction_band_eV": 0.84}]}}}, "formation_energy_from_the_elements_in_mid_gap": {"about": "The guest comes from its element at 0 K, and any atom that it replaces returns to its own, so no compound limits their chemical potentials. The Fermi level is in the middle of HSE06's gap, and each method has its own lowest charge there. The elements have r²SCAN's structures and magnetic orders in each method, but for weak moments and moves worth under 0.05 eV, and any change that r²SCAN found in a larger supercell is added in each. Unless it's noted otherwise, the r²SCAN and rev-vdW-DF2 values are VASP's, shifted by our DFT code's difference from it on single points in r²SCAN. The HSE06 value comes from the same code and supercells as its levels, with no dispersion forces. The rev-vdW-DF2 value comes from single points in VASP on r²SCAN's structures and spins, at each charge within 0.5 eV of the lowest in r²SCAN. HSE06's and rev-vdW-DF2's formation energies haven't been checked against measurements.", "r²SCAN": {"program": "VASP, shifted towards our DFT code", "charge": 1, "energy_eV": 3.88}, "HSE06": {"program": "our DFT code", "charge": 1, "energy_eV": 3.69, "by_charge_with_fermi_level_at_valence_band_top_eV": {"+1": 0.84, "−1": 11.16}}, "rev-vdW-DF2": {"program": "VASP, shifted towards our DFT code", "charge": 1, "energy_eV": 3.83}, "agreement": {"on_the_sign": "they agree", "spread_eV": 0.19, "spread_as_percent_of_the_mean_size": 5}}, "explaining_quantities": {"about": "These are for the first supercell, and the charges that came out stable, except those whose energy is only an estimate. Each functional relaxes from the last one's structure, and stops once it's predicted to gain under 8 meV more (16 in r²SCAN, after its first step), so distances may be a few hundredths of an Å off its own minimum, or still the last one's. One k-point can split bonds that should be equal, by as much as 6% for a soft centre in a narrow gap, and so a splitting of that size doesn't show a real distortion. A guest's move off its site may be false too. Orbitals are Kohn–Sham ones at the supercell's one k-point, which misses the band edges, and count from that functional's own valence-band top with no correction for the cell's charge, so they aren't transition levels. The nearest atoms needn't all be bonded.", "host_band_edges_on_r²SCAN's_structure_with_the_mean_potentials_aligned": {"r²SCAN": {"valence_band_top_eV": 0.0, "conduction_band_bottom_eV": 4.59}, "HSE06": {"valence_band_top_eV": -0.72, "conduction_band_bottom_eV": 4.99}}, "host_static_permittivity_in_r²SCAN_principal_values": [18.0, 76.2, 76.2], "r²SCAN": {"moments_and_shares": "within VASP's atomic spheres", "nearest_atoms_of_the_replaced_atom_Å": {"Zr": [2.08, 2.08, 2.39, 2.39]}, "by_charge": {"+1": {"no_atom_moved_in_this_functional": true, "nearest_atoms_Å": {"Zr": [2.42, 2.42, 2.6, 2.61], "O": [2.63, 2.65, 2.65, 2.67, 2.68, 2.68]}, "guest_off_its_site_Å": 0.06, "largest_move_of_a_host_atom_Å": 0.37, "the_cell's_moment_μB": 0, "highest_filled_orbital": {"eV": -0.03, "percent_on_the_guest": 8}, "lowest_empty_orbital": {"eV": 4.65, "percent_on_the_guest": 0}}, "-1": {"nearest_atoms_Å": {"Zr": [2.39, 2.48, 2.7, 2.72], "O": [2.53, 2.65, 2.71, 2.75, 2.78, 2.79, 2.99]}, "guest_off_its_site_Å": 0.33, "largest_move_of_a_host_atom_Å": 0.56, "the_cell's_moment_μB": 0, "highest_filled_orbital": {"eV": 3.32, "percent_on_the_guest": 0}, "lowest_empty_orbital": {"eV": 4.51, "percent_on_the_guest": 0}}}}, "HSE06": {"moments_and_shares": "Hirshfeld's and Voronoi's, in our DFT code", "nearest_atoms_of_the_replaced_atom_Å": {"Zr": [2.07, 2.07]}, "by_charge": {"+1": {"nearest_atoms_Å": {"Zr": [2.43, 2.43, 2.6, 2.61], "O": [2.64, 2.65, 2.65, 2.66, 2.68, 2.69]}, "guest_off_its_site_Å": 0.05, "largest_move_of_a_host_atom_Å": 0.39, "the_cell's_moment_μB": 0, "highest_filled_orbital": {"eV": -0.03, "percent_on_the_guest": 9}, "lowest_empty_orbital": {"eV": 5.79, "percent_on_the_guest": 1}}, "-1": {"nearest_atoms_Å": {"Zr": [2.48, 2.71, 2.72], "O": [2.54, 2.64, 2.71, 2.76, 2.78, 2.79, 2.99]}, "guest_off_its_site_Å": 0.31, "largest_move_of_a_host_atom_Å": 0.55, "the_cell's_moment_μB": 0, "highest_filled_orbital": {"eV": 3.82, "percent_on_the_guest": 0}, "lowest_empty_orbital": {"eV": 5.63, "percent_on_the_guest": 1}}}}, "DD-RSH-CAM": {"moments_and_shares": "Hirshfeld's and Voronoi's, in our DFT code", "nearest_atoms_of_the_replaced_atom_Å": {"Zr": [2.06, 2.06, 2.41, 2.41]}, "by_charge": {"+1": {"nearest_atoms_Å": {"Zr": [2.43, 2.43, 2.63, 2.64], "O": [2.64, 2.67, 2.67, 2.68, 2.71, 2.72]}, "guest_off_its_site_Å": 0.06, "largest_move_of_a_host_atom_Å": 0.4, "the_cell's_moment_μB": 0, "highest_filled_orbital": {"eV": -0.04, "percent_on_the_guest": 9}, "lowest_empty_orbital": {"eV": 6.72, "percent_on_the_guest": 2}}, "-1": {"nearest_atoms_Å": {"Zr": [2.49, 2.72, 2.72], "O": [2.56, 2.65, 2.71, 2.77, 2.79, 2.8, 3.0]}, "guest_off_its_site_Å": 0.29, "largest_move_of_a_host_atom_Å": 0.55, "the_cell's_moment_μB": 0, "highest_filled_orbital": {"eV": 4.17, "percent_on_the_guest": 0}, "lowest_empty_orbital": {"eV": 6.55, "percent_on_the_guest": 1}}}}}, "structure": {"host": {"relaxed_in": "r²SCAN", "relaxed_by": "our DFT code", "origin_choice": 2, "cell": {"a": 3.601, "c": 5.227}, "sites": [["Zr", "2a", 0.75, 0.25, 0.75], ["O", "4d", 0.25, 0.25, 0.0532]], "starting_structure": "a calculated one from the Materials Project"}, "defect_in_r²SCAN": {"supercell_vectors_Å": [[3.601, 7.202, -5.227], [3.601, 7.202, 5.227], [7.202, -3.601, -5.227]], "the_16_nearest_atoms_from_the_guest_by_charge_Å": {"+1": [["Zr", -0.03, -2.12, 1.16], ["Zr", 0.06, 2.13, 1.15], ["Zr", -1.9, 0.0, -1.78], ["Zr", 1.92, 0.01, -1.77], ["O", 0.01, -0.01, 2.63], ["O", 1.83, 1.82, -0.58], ["O", -1.83, -1.82, -0.6], ["O", 0.01, 0.0, -2.67], ["O", -1.85, 1.82, -0.65], ["O", 1.87, -1.81, -0.64], ["O", -1.76, 1.85, 2.02], ["O", 1.79, -1.85, 2.03], ["O", -1.83, -1.88, 2.06], ["O", 1.85, 1.88, 2.07], ["O", -3.6, -0.02, -0.16], ["O", 3.62, 0.03, -0.16]], "-1": [["Zr", -0.44, -2.07, 1.12], ["Zr", -0.14, 2.36, 0.77], ["O", 1.54, 1.87, -0.73], ["O", -0.13, 0.32, -2.63], ["Zr", 1.82, 0.09, -2.0], ["O", -0.26, -0.43, 2.66], ["Zr", -2.01, 0.08, -1.82], ["O", 1.93, -1.72, -0.93], ["O", -2.02, -1.8, -0.67], ["O", -1.91, 1.9, -0.72], ["O", 1.41, 1.7, 2.01], ["O", 1.55, -2.07, 1.68], ["O", -1.86, 1.75, 1.92], ["O", -0.14, -3.47, -0.32], ["O", 3.5, 0.15, -0.38], ["O", -2.25, -1.86, 2.01]]}}}, "notes": {"on all the methods": ["Charges from +1 to −1 were calculated, in a supercell of 60 atoms whose images lie 9.6 Å apart. There, at one mean-value k-point, away from Γ, VASP relaxed 38 defect structures with PBEsol, and then, with r²SCAN, the best at each charge that the defect held. A relaxation stops, often at its first step in the second functional, once it is predicted to gain under 4 meV more in the first or 8 meV in the second (16 after its first step), and that gain is counted. One that runs out of steps may have up to 50 meV left. The size correction (after Kumagai and Oba) uses a static permittivity of 18 to 76 by axis. Of the structures in PBEsol, 28 began from random distortions, at charges of +1, 0 and −1, and 20 of these came to no usable end. Where PBEsol left other forms near the best there, the lowest few were relaxed in r²SCAN too. That stage found no clearly lower state that is counted.", "At a charge of −1 the extra electrons spread widely from each of the search's usual starting structures that settled in PBEsol, whose conduction band lies too low. So three distorted starting structures were relaxed again at a k-point where that band lies 0.40 eV higher. The lowest structure that kept those electrons localised was relaxed in r²SCAN at the usual k-point, and kept them there too.", "Only the nearest neighbours are listed, so longer bonds may be left out.", "Every value leaves out spin–orbit coupling, which in r²SCAN hardly changes the host's gap.", "The host was relaxed with its symmetry kept. On a coarser k-mesh that both codes took, VASP's gap with the supercell's PAW files differs from our DFT code's in HSE06 by +0.002 eV (+0.0%), and in DD-RSH-CAM by +0.007 eV (+0.1%).", "DD-RSH-CAM's share of exact exchange comes from the electronic permittivity in r²SCAN, and wasn't made self-consistent. Fitted to the screening in the random-phase approximation on r²SCAN's bands, its inverse range is 1.49 Å⁻¹.", "The search can still miss a lower structure. In 91 settled defects of a random sample, twelve further random starting structures at each charge that they held lowered the least energy at some Fermi level by over 0.1 eV in 11, in r²SCAN's first supercell. The median of those falls was 0.4 eV (17% of the gap), and the largest 1.9 eV. Counting unstable charges too, 27 of 424 states fell by over 0.1 eV. This record's values include no such further random structures.", "To scale any error here, 0.1 eV is 1.8% of this crystal's gap in HSE06. The tests and other runs of ours that the methods' notes cite mostly used earlier builds of the programs."], "on r²SCAN": ["Aligned by the mean electrostatic potential, HSE06's valence-band top lies 0.72 eV below r²SCAN's, and its conduction-band bottom 0.40 eV above r²SCAN's, whose gap is 4.59 eV with the supercell's settings. Unless it is said below, a deep level stays put while those edges move, so its depth changes by that edge's shift.", "With r²SCAN, VASP also relaxed the states that are stable or nearly so in a larger supercell, of 144 atoms whose images lie 12.7 Å apart, and corrected them likewise. That changed their energies by −0.11 eV at +1, +0.02 eV at 0, −0.06 eV at 0 with the electron trapped and +0.28 eV at −1. The results include those changes, while the structures and the relaxation that follows a capture are the first cell's. Any other charge takes the change of the nearest one that was repeated without a trapped carrier. Counting from the valence-band top, the first cell alone gave (+1/−1) at 4.94 eV. A still larger cell might move (+1/−1) and the formation energy by up to as much again, either way.", "The level (+1/−1) takes more than one electron at once, but there the charge 0 lies 0.05 eV higher with its electron self-trapped (and its self-interaction taken out), so near that a negative U isn't shown.", "At a charge of +1, it has 4 Zr at 2.42 to 2.61 Å and 6 O at 2.63 to 2.68 Å, where O had 4 Zr at 2.07 to 2.40 Å and 6 O at 2.61 Å. At a charge of −1, it has 4 Zr at 2.39 to 2.72 Å and 6 O at 2.53 to 2.79 Å, where O had 4 Zr at 2.07 to 2.40 Å and 6 O at 2.61 Å, and lies 0.3 Å off the site.", "The following capture's numbers are only for information, and aren't settled, since one of its two states is never stable. At a charge of 0 the defect can capture a hole from the valence-band top, which frees 5.19 eV. The atoms then move, by 3.6 amu^½ Å in mass-weighted distance, and give 0.99 eV to phonons, so the emission peaks at 4.19 eV. Of that relaxation, 0.33 eV is the correction for the cell's size, mostly for the ions' polarisation beyond it. The motion and its forces are only those within the cell. By the forces that set off that motion, the phonons' mean energy is 61 meV, and so the Huang–Rhys factor is 16. That makes the band 0.58 eV wide at half its height in the cold, and 0.64 eV at 300 K. The two states' parabolas cross 4.4 eV up, which is the classical barrier to capture without light. Any error in HSE06's gap passes into these energies. This capture is at the level (+1/0), 5.19 eV above the valence-band top and 0.52 eV below the conduction-band bottom. That isn't among the levels above, since the state at a charge of 0 misses being stable by 0.05 eV where it comes nearest. In that state the electron traps itself. 63% of its orbital is on one Zr, with 6% on another Zr nearby. The first Zr's 7 bonds to O, of 1.99 to 2.64 Å, change by between −0.15 and +0.35 Å, and its bond to Cl, of 2.42 Å, hardly changes. The Zr moves 0.23 Å relative to those neighbours.", "With the Fermi level at the valence-band top, the formation energy is 3.58 eV at a charge of 0. By these runs that charge is never stable.", "Cl₂ and O₂ are taken as no richer than at 1000 K and 1 bar, and all else is at 0 K. With the Fermi level less than 1.61 eV above the valence-band top its energy is below zero, so it would form until it had pushed the Fermi level back.", "HSE06 often makes so wide a gap too narrow, by a few tenths of an eV or, in the widest, by over 2 eV, so levels may lie further from one edge or both than is given, and one just inside the true gap may be missed. The edges' error also passes into the formation energies of charged states, and of those with a shallow or localised carrier.", "The chemical potentials rest on energies at 0 K in r²SCAN, by our DFT code, of the elements, the host and any competing phases, each relaxed within its symmetry and searched for lower magnetic states in small cells. Those phases were picked from lists of known and predicted crystals by earlier calculations and learned potentials' estimates, so one may have been missed. Unmeasured cells that seem to be only the host with a little of the guest weren't counted.", "The formation energy depends only on the difference between the two chemical potentials, and other pairs may give the same.", "Between the charges +1 and −1 this Cl's Bader charge changes by only 0.01 e, so the carriers that make that difference probably lie mostly on the host's atoms."], "on HSE06": ["Our DFT code then relaxed the perfect cell and four of the defect's structures in HSE06, on the same lattice. The perfect cell's atoms moved by up to 0.02 Å, which gained 0.02 eV, and the defect's structures were given the same moves beforehand. The valence-band top and the gap of 5.71 eV are HSE06's by our DFT code for the crystal's own cell, whose atoms were relaxed likewise, but on a k-mesh and with its symmetry kept. That hardly changed the gap.", "At each structure's end our DFT code searched for a lower electronic state, with the net spin free. The atoms were held in that search, so it can miss a state that is lower only once they have moved. For the states that count it found none more than 0.03 eV lower.", "With r²SCAN, VASP also relaxed the states that are stable or nearly so in a larger supercell, of 144 atoms whose images lie 12.7 Å apart, and corrected them likewise. That changed their energies by −0.11 eV at +1, −0.06 eV at 0 and +0.28 eV at −1. HSE06 wasn't run in that cell, and its energies at those charges are given the same changes. A still larger cell might move a level by up to as much again, either way. Any other charge takes the change of the nearest one that was repeated without a trapped carrier. Where its own electron is spread and not trapped, that state takes the change of the one without it.", "As the Fermi level rises through the gap, the defect's charge goes from +1 to −1. (+1/−1) lies 5.16 eV above the valence-band top and 0.55 eV below the conduction-band bottom. It takes more than one electron at once (negative U), and there the charge 0 lies 0.12 eV higher.", "Counting from the valence-band top, the study from r²SCAN's energies, in the same gap, has (+1/−1) at 5.14 eV.", "At a charge of +1, it has 4 Zr at 2.43 to 2.61 Å and 6 O at 2.64 to 2.69 Å, where O had 4 Zr at 2.07 to 2.41 Å and 6 O at 2.61 Å. At a charge of −1, it has 4 Zr at 2.40 to 2.72 Å and 6 O at 2.54 to 2.79 Å, where O had 4 Zr at 2.07 to 2.41 Å and 6 O at 2.61 Å, and lies 0.3 Å off the site.", "The defect's own relaxation in HSE06 gained 0.01 eV at +1, 0.03 eV at 0 and 0.03 eV at −1.", "The following capture's numbers are only for information, and aren't settled, since one of its two states isn't counted as stable. At a charge of −1 the defect can capture a hole from the valence-band top, which frees 5.04 eV. The atoms then move, by 2.7 amu^½ Å in mass-weighted distance, and give 0.85 eV to phonons, so the emission peaks at 4.20 eV. Of that relaxation, 0.27 eV is the correction for the cell's size, mostly for the ions' polarisation beyond it. The motion and its forces are only those within the cell. By the forces that set off that motion, the phonons' mean energy is 58 meV, and so the Huang–Rhys factor is 14. That makes the band 0.52 eV wide at half its height in the cold, and 0.58 eV at 300 K. The two states' parabolas cross 5.2 eV up, which is the classical barrier to capture without light. Any error in HSE06's gap passes into these energies. This capture is at the level (0/−1), 5.04 eV above the valence-band top and 0.66 eV below the conduction-band bottom. That isn't among the levels above, since the state at a charge of 0 misses being stable by 0.12 eV where it comes nearest. In that state, with one unpaired electron and 35% of the atoms' spin on one Zr, it has 4 Zr at 2.41 to 2.75 Å and 6 O at 2.55 to 2.79 Å, where O had 4 Zr at 2.07 to 2.41 Å and 6 O at 2.61 Å, and lies 0.3 Å off the site.", "HSE06 often makes so wide a gap too narrow, by a few tenths of an eV or, in the widest, by over 2 eV, so levels may lie further from one edge or both than is given, and one just inside the true gap may be missed."], "on DD-RSH-CAM": ["Our DFT code then relaxed the perfect cell and four of the defect's structures in DD-RSH-CAM, on the same lattice. The perfect cell's atoms moved by up to 0.03 Å, which gained 0.08 eV, and the defect's structures were given the same moves beforehand. The valence-band top and the gap of 6.64 eV are DD-RSH-CAM's by our DFT code for the crystal's own cell, whose atoms were relaxed likewise, but on a k-mesh and with its symmetry kept. That widened the gap by 0.03 eV. DD-RSH-CAM's share of exact exchange falls from 100% at short range to 20% at long range, which is the inverse of the crystal's electronic permittivity, and is half way between at 0.3 Å. Where a band edge is made of d levels whose shell isn't full, DD-RSH-CAM's gap can be far too wide: by 1 to 3 eV in the monoxides from MnO to NiO (Liu et al., 2020, J. Phys.: Condens. Matter 32, 015502). In our tests it is 0.7 eV too wide in TiO₂, whose shell is empty, and in LiCoO₂, whose cobalt has no moment, it is 6.5 eV where HSE06 gives 4.2.", "At each structure's end our DFT code searched for a lower electronic state, with the net spin free. The atoms were held in that search, so it can miss a state that is lower only once they have moved. For the states that count it found none more than 0.03 eV lower.", "With r²SCAN, VASP also relaxed the states that are stable or nearly so in a larger supercell, of 144 atoms whose images lie 12.7 Å apart, and corrected them likewise. That changed their energies by −0.11 eV at +1, −0.06 eV at 0 and +0.28 eV at −1. DD-RSH-CAM wasn't run in that cell, and its energies at those charges are given the same changes. A still larger cell might move a level by up to as much again, either way. Any other charge takes the change of the nearest one that was repeated without a trapped carrier. Where its own electron is spread and not trapped, that state takes the change of the one without it.", "As the Fermi level rises through the gap, the defect's charge goes from +1 to −1. (+1/−1) lies 5.80 eV above the valence-band top and 0.84 eV below the conduction-band bottom. It takes more than one electron at once (negative U), and there the charge 0 lies 0.10 eV higher.", "Counting from the valence-band top, the study from r²SCAN's energies, in HSE06's gap of 5.7 eV, has (+1/−1) at 5.14 eV. That puts (+1/−1) 0.57 eV below HSE06's conduction-band bottom.", "At a charge of +1, it has 4 Zr at 2.43 to 2.64 Å and 6 O at 2.64 to 2.72 Å, where O had 4 Zr at 2.06 to 2.42 Å and 6 O at 2.62 Å. At a charge of −1, it has 4 Zr at 2.40 to 2.72 Å and 6 O at 2.56 to 2.80 Å, where O had 4 Zr at 2.06 to 2.42 Å and 6 O at 2.62 Å, and lies 0.3 Å off the site.", "The defect's own relaxation in DD-RSH-CAM gained 0.05 eV at +1, 0.09 eV at 0 and 0.09 eV at −1.", "The following capture's numbers are only for information, and aren't settled, since one of its two states isn't counted as stable. At a charge of −1 the defect can capture a hole from the valence-band top, which frees 5.70 eV. The atoms then move, by 2.9 amu^½ Å in mass-weighted distance, and give 0.90 eV to phonons, so the emission peaks at 4.80 eV. Of that relaxation, 0.27 eV is the correction for the cell's size, mostly for the ions' polarisation beyond it. The motion and its forces are only those within the cell. By the forces that set off that motion, the phonons' mean energy is 59 meV, and so the Huang–Rhys factor is 15. That makes the band 0.54 eV wide at half its height in the cold, and 0.60 eV at 300 K. The two states' parabolas cross 6.4 eV up, which is the classical barrier to capture without light. Any error in DD-RSH-CAM's gap passes into these energies. This capture is at the level (0/−1), 5.70 eV above the valence-band top and 0.94 eV below the conduction-band bottom. That isn't among the levels above, since the state at a charge of 0 misses being stable by 0.10 eV where it comes nearest. In that state, with one unpaired electron and 38% of the atoms' spin on one Zr, it has 4 Zr at 2.41 to 2.74 Å and 6 O at 2.57 to 2.80 Å, where O had 4 Zr at 2.06 to 2.42 Å and 6 O at 2.62 Å, and lies 0.3 Å off the site."]}, "run_times": ["HSE06 single point, with a search for lower states, in our DFT code (60 atoms): 186 s on 8 vCPUs (AMD EPYC).", "HSE06 relaxation, with a search for lower states, in our DFT code (60 atoms): 112 s on 8 vCPUs (AMD EPYC).", "HSE06 band edges of the host in our DFT code (6 atoms): 7 s on 16 vCPUs (AMD EPYC).", "HSE06 relaxation of the host's own cell in our DFT code (6 atoms): 18 s on 8 vCPUs (AMD EPYC).", "HSE06 band edges of the host in our DFT code (6 atoms): 16 s on 8 vCPUs (AMD EPYC).", "HSE06 relaxation, with a search for lower states, in our DFT code, 4 runs (60 atoms): 14 to 18 s each on one H200.", "DD-RSH-CAM single point, with a search for lower states, in our DFT code (60 atoms): 276 s on 8 vCPUs (AMD EPYC).", "DD-RSH-CAM relaxation, with a search for lower states, in our DFT code (60 atoms): 160 s on 8 vCPUs (AMD EPYC).", "DD-RSH-CAM band edges of the host in our DFT code (6 atoms): 8 s on 16 vCPUs (AMD EPYC).", "DD-RSH-CAM relaxation of the host's own cell in our DFT code (6 atoms): 31 s on 8 vCPUs (Intel Xeon).", "DD-RSH-CAM band edges of the host in our DFT code (6 atoms): 13 s on 8 vCPUs (AMD EPYC).", "DD-RSH-CAM relaxation, with a search for lower states, in our DFT code, 4 runs (60 atoms): 23 to 38 s each on one H200.", "HSE06 single point, with a search for lower states, in our DFT code (60 atoms): 12 s on one H200.", "DD-RSH-CAM single point, with a search for lower states, in our DFT code (60 atoms): 26 s on one H200.", "HSE06 single point of a reference in our DFT code, 2 runs (2 atoms): 6 to 10 s each on 8 vCPUs (AMD EPYC).", "r²SCAN single point, with a search for lower states, in our DFT code, 3 runs (60 atoms): 27 to 89 s each on 8 vCPUs (AMD EPYC, Intel Xeon).", "r²SCAN single point of a reference in our DFT code, 2 runs (2 atoms): 4 to 9 s each on 8 vCPUs (AMD EPYC)."]}